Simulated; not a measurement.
{"formula": "K2CeHgS4", "space_group": "P2/m", "property": "effective masses", "method": {"name": "r²SCAN+rVV10 without spin–orbit coupling or phonons, as the bare bands' conductivity masses, averaged over each edge's carriers at 300 K", "program": "The DFT code and BoltzTraP2 26.3.1"}, "notes": ["A carrier's mass is the harmonic mean over directions.", "The distance to the next band is the least at one k-point, among the states within 0.1 eV of the edge.", "A density-of-states mass gives the effective density of states at 300 K, and can lie under the conductivity mass where a band isn't parabolic.", "Spin–orbit coupling on its heavy atoms can change the masses markedly.", "Values are capped at 50 mₑ. A heavier mass is only rough, and the interpolation's noise can make it far too light.", "Coordinates of k are in the reciprocal axes of the conventional cell.", "The remaining notes are on the crystal's structure and ground state.", "r²SCAN leaves the 4f electron of trivalent Ce at the Fermi level, which can make an insulator a metal. A partly filled 4f shell has several states in r²SCAN, and a calculation can end in one that is up to 0.1 eV per atom above the lowest.", "Without spin–orbit coupling, a narrow gap in r²SCAN+rVV10 of a compound of Sb, Te, Hg or Tl can be too wide as well as too narrow.", "With spin–orbit coupling a gap in r²SCAN+rVV10 is usually too narrow, so it needn't be nearer the real one than the gap without."], "caution": "Some of these results are doubtful; see the notes after them.", "values": {"electron_mass_mₑ": 42, "electron_masses_by_direction_mₑ": {"along b": 14, "at 4° from the normal to the bc plane": "over 50", "at 4° from c": "over 50"}, "electron_density_of_states_mass_mₑ": 31, "effective_density_of_conduction_states_at_300_K_per_cm3": 4.2e+21, "conduction_bottom_at": "zone-boundary point k = (0, 0, 0.5)", "distance_to_the_next_conduction_band_eV": 0.0, "hole_mass_mₑ": 1.3, "hole_masses_by_direction_mₑ": {"along b": 0.5, "at 13° from [101]": 3.6, "at 8° from [10−1]": 16}, "hole_density_of_states_mass_mₑ": 2.4, "effective_density_of_valence_states_at_300_K_per_cm3": 9.3e+19, "valence_top_at": "zone-boundary point k = (0.5, 0, 0)", "distance_to_the_next_valence_band_eV": 0.58}, "structure": {"cell": {"a": 7.06, "b": 4.047, "c": 7.734, "beta": 110.35}, "sites": [["K", "1a", 0, 0, 0], ["K", "1e", 0.5, 0.5, 0], ["Ce", "1f", 0, 0.5, 0.5], ["Hg", "1g", 0.5, 0, 0.5], ["S", "2m", 0.2135, 0, 0.7179], ["S", "2n", 0.2661, 0.5, 0.307]], "relaxed_in": "r²SCAN+rVV10", "starting_structure": "a calculated one from the Alexandria database"}, "ground_state": {"method": "r²SCAN+rVV10", "program": "dft", "energy_above_hull_meV_per_atom": 63, "magnetic_order": "none"}, "notes_on_the_results": {"notes": ["The conduction band comes within 0.02 eV of its bottom at the zone-boundary point k = (0.5, 0, 0) too.", "Electrons, whose edge lies at the zone-boundary point k = (0, 0, 0.5): 14.4 mₑ along b, 920 at 4° from the normal to the bc plane and over 1400 at 4° from c, with a harmonic mean of 42.1. Their band comes within 0.02 eV of that edge at the zone-boundary point k = (0.5, 0, 0), where the gap counts as direct. Their density-of-states mass, with all bands and valleys, is 30.5 mₑ. At the edge's own wavevector, the next band lies 0.12 eV higher. Among the states within 0.1 eV of the edge, that vertical distance falls to zero.", "HSE06 puts the conduction bottom at zone-boundary point k = (0.5, 0.5, 0), so the electrons' masses may differ from these.", "The gap of these bands, 0.65 eV, is well under HSE06's with spin–orbit coupling, 1.24, so their edges may be other states than the real ones, or have other shapes.", "The conduction band may be cerium's 4f, which r²SCAN misplaces.", "A check of the slopes at some points suggests that the interpolation makes the electrons about 11% too heavy.", "The remaining notes are on the crystal's structure and ground state.", "Its Ce comes out tetravalent, with no moment, which is doubtful in a compound without N, O, F or Cl: in our tests Ce was trivalent in all 30 such compounds that had a gap and a measured structure, though most of their formulas ask for that. So the real crystal, if it exists, may have moments on Ce, and then a narrower gap or none, whatever the method's usual error."], "on_the_method": {"known_error": "We have no test on bands as narrow as its electrons', whose masses depend strongly on the functional, and whose real carriers often hop as small polarons."}}, "run_times": {"this_property": ["r²SCAN+rVV10 single point with band energies, 5 runs (8 atoms, 120 k-points): from 4 s (bands at 78 k-points) to 11 s (bands at 320 k-points) on 16 vCPUs, summing to 41 s.", "BoltzTraP2, band interpolation and Boltzmann transport (8 atoms, 8 bands, 595 irreducible k-points): 14 s on 4 vCPUs (Intel Xeon).", "Together these used 12 vCPU-minutes."]}}